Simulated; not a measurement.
{"formula": "Mo5Mn5Si6", "space_group": "Amm2", "property": "electric field gradients and quadrupole couplings", "method": {"name": "r²SCAN", "program": "dft", "known_error": "In our tests on 74 crystals, none a known magnet or with a U, 83 quadrupole couplings lay typically 10% from the measured ones, but small ones can be far off, and in four salts with nearly degenerate d orbitals Fe's Mössbauer splittings were mostly 1.6 to 3 times too large."}, "notes": ["The gradients are for atoms at rest. Vzz is the tensor's principal value of largest size. A coupling is the size of eQVzz/h, for the isotope's tabulated quadrupole moment Q (Stone, IAEA, INDC(NDS)-0833, 2021). A site's number counts its element's sites in the structure's order.", "The gradients are those of the magnetic state, whose order, uneven filling of the orbitals or slight distortion can give a site a gradient or an asymmetry that the structure's symmetry forbids. Where it makes a site's atoms differ, the largest is given. An NQR line leaves out the hyperfine field of that order, which would split it.", "The remaining notes are on the crystal's structure and ground state.", "r²SCAN can give a metal moments that are too large, or that the real one lacks, and can choose the wrong order."], "caution": "Some of these results are doubtful; see the notes after them.", "structure": {"cell": {"a": 4.862, "b": 12.297, "c": 7.055}, "sites": [["Mo", "2a", 0, 0, 0], ["Mo", "4d", 0, 0.1219, 0.3712], ["Mo", "4e", 0.5, 0.1202, 0.1256], ["Mn", "2b", 0.5, 0, 0.4747], ["Mn", "8f", 0.2501, 0.1671, 0.7485], ["Si", "2a", 0, 0, 0.6483], ["Si", "2b", 0.5, 0, 0.8372], ["Si", "4d", 0, 0.2018, 0.046], ["Si", "4e", 0.5, 0.2001, 0.4513]], "relaxed_in": "r²SCAN", "starting_structure": "a guess, made by putting other elements into another crystal's structure, and relaxing or resizing it with learned potentials"}, "values": {"sites": {"Mo1": {"Vzz_1e21_V_per_m2": 3.71, "asymmetry": 0.91, "isotope": "95Mo", "quadrupole_coupling_size_MHz": 1.98, "highest_NQR_line_MHz": 0.53}, "Mo2": {"Vzz_1e21_V_per_m2": 4.43, "asymmetry": 0.4, "isotope": "95Mo", "quadrupole_coupling_size_MHz": 2.36, "highest_NQR_line_MHz": 0.686}, "Mo3": {"Vzz_1e21_V_per_m2": -2.51, "asymmetry": 0.25, "isotope": "95Mo", "quadrupole_coupling_size_MHz": 1.34, "highest_NQR_line_MHz": 0.396}, "Mn1": {"Vzz_1e21_V_per_m2": -0.46, "asymmetry": 0.71, "Vzz_axis": "along b (towards a neighbouring Si)", "isotope": "55Mn", "quadrupole_coupling_size_MHz": 3.66, "highest_NQR_line_MHz": 1.02}, "Mn2": {"Vzz_1e21_V_per_m2": -5.11, "asymmetry": 0.11, "Vzz_axis": "along a (towards a neighbouring Mn)", "isotope": "55Mn", "quadrupole_coupling_size_MHz": 40.8, "highest_NQR_line_MHz": 12.2}, "Si1": {"Vzz_1e21_V_per_m2": 5.8, "asymmetry": 0.1}, "Si2": {"Vzz_1e21_V_per_m2": 3.24, "asymmetry": 0.73}, "Si3": {"Vzz_1e21_V_per_m2": 4.07, "asymmetry": 0.13}, "Si4": {"Vzz_1e21_V_per_m2": 3.2, "asymmetry": 0.51}}}, "ground_state": {"method": "r²SCAN", "program": "dft", "energy_above_hull_meV_per_atom": 3, "magnetic_order": "ferromagnetic"}, "notes_on_the_results": {"notes": ["By Löwdin's projections, Mn1's d orbitals hold 5.69 electrons, and dxy + dx²−y² − (dxz + dyz)/2 − dz² is −0.05, with z along the axis of Vzz; Mn2's d orbitals hold 5.91 electrons, and dxy + dx²−y² − (dxz + dyz)/2 − dz² is −0.14, with z along the axis of Vzz. These counts move charge from anions to cations, so they compare only between sites with like neighbours, and to about 0.03 electron. A positive imbalance makes Vzz more positive, but uneven p orbitals, which aren't counted, often outweigh it.", "At Mo1, Mo2, Mo3, Si1, Si2, Si3 and Si4, a coarser mesh of k-points may change the gradient by up to a quarter, or by 0.04 × 10²¹ V/m² where it is small.", "Where the asymmetry is near 1, Vzz's sign and axis say little."]}, "run_times": {"this_property": ["r²SCAN single point with electric field gradients, 2 runs (16 atoms, spin-polarised): 56 s (420 k-points) and 1.9 min (960 k-points) on 16 vCPUs (AMD EPYC).", "r²SCAN single point (16 atoms, 420 k-points, spin-polarised): 68 s on 16 vCPUs (AMD EPYC).", "Together these used 63 vCPU-minutes."]}}